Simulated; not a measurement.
{"formula": "Y2CuPdO6", "space_group": "P2_1/c", "property": "relaxed structure and formation energy", "method": {"name": "r²SCAN+U (U = 3 eV on Cu)", "program": "dft", "known_error": "On oxides, oxysalts and halides of mono- and divalent Cu in our tests, each left out of the fit of its elements' energies, it missed measured formation enthalpies by 0.02 eV per atom on average. Its competing phases and elements may have used any of our builds. Put on one zero, their energies agreed within 0.13 meV per atom in nine of ten, but about one magnetic run in fifty ended in another state."}, "notes": ["A learned potential took the relaxation's first steps, and DFT finished it. No distortion of lower symmetry was looked for, except any that an order of spins or orbitals brings, so the crystal may be unstable against one.", "The hull is built from a list of measured and predicted phases of these elements, in the same method. Most of those were relaxed by a learned potential and then loosely by DFT, which in a few left the potential's cell as it was.", "The energies of the metals with a U, and of O₂, F₂ and Cl₂, each have a shift that is fitted to measured formation enthalpies.", "A label such as O1 counts that element's sites, in the structure's order.", "Our list of phases has no other structure of this formula, so none was compared.", "In our tests on ten oxides and oxychlorides of divalent Cu, the gap in r²SCAN with a U missed measured ones by 0.4 eV on average, and was from 1.0 too narrow to 0.4 too wide.", "r²SCAN+U can choose the wrong magnetic order, or give one to a crystal that really has none.", "Where Cu is beyond divalent, the gap and the moments can be false: r²SCAN with a U gave both to LaCuO₃, whose films are paramagnetic metals (Wang et al., arXiv:2504.07369, 2025)."], "caution": "Some of these results are doubtful; see the notes after them.", "values": {"formation_energy_eV_per_atom": -2.348, "energy_above_hull_meV_per_atom": 37, "band_gap_eV": 0.99, "gap_is_direct": true, "least_direct_gap_eV": 0.99, "density_g_per_cm3": 6.49, "volume_Å3_per_atom": 11.36, "magnetic_order": "ferromagnetic", "kind_of_order_is_decided_in_this_method": false, "net_moment_μB_per_formula_unit": 1.0, "dimensions_of_bonding": 3, "is_polar": false, "nearest_neighbours_Å": {"Cu–O": 1.93, "Pd–O": 2.0, "Y–O": 2.26}, "neighbours": {"Y": "8 O at 2.26 to 2.58 Å [1 more O at 3.27 Å]", "Cu": "6 O (2 at 1.93, 2 at 2.12 and 2 at 2.15 Å) [CuO₆ octahedron, uneven bonds, angles 85 to 95°]", "Pd": "6 O (2 at 2.00, 2 at 2.01 and 2 at 2.03 Å) [PdO₆ octahedron, angles 86 to 94°]", "O1": "1 Cu at 1.93 Å, 1 Pd at 2.00 Å (Cu–O–Pd 139°) and 2 Y at 2.26 and 2.29 Å", "O2": "1 Pd at 2.01 Å, 1 Cu at 2.15 Å and 3 Y (1 at 2.27, 1 at 2.52 and 1 at 2.58 Å)", "O3": "1 Pd at 2.03 Å, 1 Cu at 2.12 Å and 3 Y (1 at 2.31, 1 at 2.51 and 1 at 2.56 Å)"}, "shortest_distances_of_other_pairs_Å": {"Y–Pd": 3.04, "Y–Cu": 3.05, "Cu–Pd": 3.67, "Y–Y": 3.79}, "lowest_mixture_of_other_formulas": [{"formula": "Y2Pd2O7", "space_group": "Fd-3m", "share_of_atoms": 0.55, "formation_energy_eV_per_atom": -2.241, "structure_is_from": "Alexandria"}, {"formula": "Y2O3", "space_group": "Ia-3", "share_of_atoms": 0.25, "formation_energy_eV_per_atom": -3.96, "structure_is_from": "the Materials Project"}, {"formula": "CuO", "space_group": "C2/c", "share_of_atoms": 0.2, "formation_energy_eV_per_atom": -0.813, "structure_is_from": "the Materials Project"}], "energy_above_that_mixture_meV_per_atom": 37}, "structure": {"cell": {"a": 5.323, "b": 5.808, "c": 9.048, "beta": 125.69}, "sites": [["Y", "4e", 0.2719, 0.0826, 0.7504], ["Cu", "2a", 0, 0, 0], ["Pd", "2d", 0.5, 0, 0.5], ["O", "4e", 0.1246, 0.0458, 0.2452], ["O", "4e", 0.2434, 0.681, 0.056], ["O", "4e", 0.3825, 0.1974, 0.056]], "relaxed_in": "r²SCAN+U (U = 3 eV on Cu)", "before_relaxation": {"source": "a calculated one from the Alexandria database", "space_group": "P2_1/c", "cell": {"a": 5.363, "b": 5.839, "c": 9.185, "beta": 125.37}, "sites": [["Y", "4e", 0.2735, 0.0825, 0.7501], ["Cu", "2a", 0, 0, 0], ["Pd", "2d", 0.5, 0, 0.5], ["O", "4e", 0.1216, 0.0472, 0.2451], ["O", "4e", 0.2439, 0.6878, 0.0585], ["O", "4e", 0.3744, 0.1932, 0.0562]]}}, "notes_on_the_results": {"notes": ["Through its 8 O, Y shares faces with 1 Cu and 1 Pd, edges with 4 Y, 2 Cu and 2 Pd, and corners with 6 Y, 1 Cu and 1 Pd. Through its 6 O, Cu shares faces with 2 Y, edges with 4 Y, and corners with 2 Y and 6 Pd. Through its 6 O, Pd shares faces with 2 Y, edges with 4 Y, and corners with 2 Y and 6 Cu.", "The formation energy is relative to hcp Y (ferromagnetic in r²SCAN, unlike the real metal; the moments lower that metal by about 40 meV per Y atom), Cu's fitted energy, fcc Pd (ferromagnetic in r²SCAN, unlike the real metal; the moments lower that metal by about 10 meV per Pd atom) and O₂'s fitted energy.", "The magnetic order is undecided, since the lowest states are too close to rank with confidence.", "Occupations of the d shells' natural orbitals, out of 1 for each spin, with U = 3 eV on Cu: Cu, majority 1.00 × 3, 0.98 × 2 and minority 1.00 × 2, 0.99, 0.97, 0.35.", "The electrons with a U may settle in several states, and this is the lowest that a search found in this cell.", "The band gap is direct, at the zone-boundary point k = (0.5, 0.5, −0.5). Both edges of the gap belong to the minority spin. The conduction bands are as low at Γ, to within 0.01 eV. Here k is in the reciprocal axes of the conventional cell."]}, "run_times": {"relaxation_and_ground_state": ["The learned potential PET-MAD, first guess at the structure, which DFT may not use (20 atoms): 16 s on 4 vCPUs (AMD EPYC).", "r²SCAN+U single point, 10 runs (20 atoms): from 10 s (48 k-points, light settings) to 27 s (48 k-points, spin-polarised) on 4 vCPUs (AMD EPYC), summing to 3.1 min.", "r²SCAN+U single point, 15 runs (spin-polarised): from 9 s (20 atoms, 48 k-points, light settings) to 2.9 min (80 atoms, 48 k-points) on 16 vCPUs (AMD EPYC), summing to 9.7 min.", "r²SCAN+U search for the lowest filling of the orbitals, 2 runs (20 atoms, 12 k-points, spin-polarised, light settings): 16 to 26 s each on 4 vCPUs (AMD EPYC).", "r²SCAN+U relaxation (20 atoms, 90 k-points, spin-polarised, 7 steps): 23 s on 16 vCPUs (AMD EPYC).", "r²SCAN+U single point with band energies, 2 runs (20 atoms, 192 k-points, spin-polarised): 20 s (bands at 36 k-points) and 42 s (bands at 180 k-points) on 16 vCPUs (AMD EPYC).", "Together these used 3.2 vCPU-hours."]}}